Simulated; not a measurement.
{"formula": "Pb5Cu2(CO3)(SO4)3(OH)6", "space_group": "Pmn2_1", "property": "effective masses", "method": {"name": "r²SCAN+rVV10 without spin–orbit coupling or phonons, as the bare bands' conductivity masses, averaged over each edge's carriers at 300 K", "program": "The DFT code and BoltzTraP2 26.3.1"}, "notes": ["A carrier's mass is the harmonic mean over directions.", "The distance to the next band is the least at one k-point, among the states within 0.1 eV of the edge.", "Spin–orbit coupling on its heavy atoms can change the masses markedly.", "The moments are held in their order, which a real crystal may have lost at 300 K. Another order, even of nearly the same energy, can halve or double a heavy mass.", "Values are capped at 50 mₑ. A heavier mass is only rough, and the interpolation's noise can make it far too light.", "Coordinates of k are in the reciprocal axes of the conventional cell.", "The remaining notes are on the crystal's structure and ground state.", "r²SCAN binds monovalent Cu in oxides too weakly against divalent Cu and the metal, by about 0.1 eV for each Cu atom in our test against measurement. So it makes Cu₂O unstable against CuO and Cu, though the real one is stable.", "Without a U, the gap in r²SCAN+rVV10 of a compound with moments on an open d shell can be several times too narrow.", "r²SCAN+rVV10 can choose the wrong magnetic order, or give one to a crystal that really has none."], "caution": "Some of these results are doubtful; see the notes after them.", "structure": {"cell": {"a": 19.992, "b": 7.056, "c": 6.541}, "sites": [["Pb", "2a", 0, 0.0949, 0], ["Pb", "4b", 0.0991, 0.4127, 0.465], ["Pb", "4b", 0.1629, 0.8906, 0.4272], ["Cu", "4b", 0.2491, 0.4895, 0.2017], ["H", "4b", 0.1326, 0.6285, 0.1182], ["H", "4b", 0.1374, 0.6675, 0.7847], ["H", "4b", 0.2515, 0.2441, 0.4668], ["C", "2a", 0, 0.8426, 0.4195], ["S", "2a", 0, 0.5684, 0.9656], ["S", "4b", 0.1628, 0.1222, 0.9541], ["O", "2a", 0, 0.0151, 0.3559], ["O", "2a", 0, 0.4408, 0.1504], ["O", "2a", 0, 0.4399, 0.7849], ["O", "4b", 0.0551, 0.7547, 0.4534], ["O", "4b", 0.06, 0.6914, 0.9667], ["O", "4b", 0.1157, 0.1818, 0.1197], ["O", "4b", 0.1236, 0.101, 0.7634], ["O", "4b", 0.1609, 0.6026, 0.2368], ["O", "4b", 0.1639, 0.632, 0.6659], ["O", "4b", 0.1939, 0.9409, 1.015], ["O", "4b", 0.2159, 0.2666, 0.9296], ["O", "4b", 0.2263, 0.362, 0.4576]], "relaxed_in": "r²SCAN+rVV10", "starting_structure": "a measured one from the Crystallography Open Database"}, "values": {"electron_mass_mₑ": 19, "electron_masses_by_direction_mₑ": {"along c": 11, "along b": 16, "along a": "over 50"}, "electron_density_of_states_mass_mₑ": 10, "effective_density_of_conduction_states_at_300_K_per_cm3": 8.4e+20, "conduction_bottom_at": "zone-boundary point k = (0.5, 0, 0.5)", "distance_to_the_next_conduction_band_of_its_spin_eV": 0.0, "hole_mass_mₑ": 6.4, "hole_masses_by_direction_mₑ": {"along c": 2.8, "along b": 8.9, "along a": "over 50"}, "hole_density_of_states_mass_mₑ": 6.6, "effective_density_of_valence_states_at_300_K_per_cm3": 4.2e+20, "valence_top_at": "zone-boundary point k = (0, 0.5, 0)", "distance_to_the_next_valence_band_of_its_spin_eV": 0.0}, "ground_state": {"method": "r²SCAN+rVV10", "program": "dft", "energy_above_hull_meV_per_atom": 6, "magnetic_order": "antiferromagnetic"}, "notes_on_the_results": {"notes": ["Electrons, whose edge lies at the zone-boundary point k = (0.5, 0, 0.5): 10.8 mₑ along c, 15.9 along b and 430 along a, with a harmonic mean of 19.0. Their density-of-states mass, with all bands and valleys, is 10.4 mₑ. Two bands of one spin meet at the edge, to within 5 meV.", "Holes, whose edge lies at the zone-boundary point k = (0, 0.5, 0): 2.81 mₑ along c, 8.92 along b and 560 along a, with a harmonic mean of 6.38. Their density-of-states mass, with all bands and valleys, is 6.57 mₑ. Two bands of one spin meet at the edge, to within 5 meV.", "HSE06 puts the valence top at Γ, so the holes' masses may differ from these.", "The gap of these bands, 1.90 eV, is well under HSE06's, 4.35, but HSE06 can overstate the gaps of such compounds, so either may be the nearer.", "The remaining notes are on the crystal's structure and ground state.", "In rougher runs, whose k-points may differ, another magnetic order lies only 1.7 meV per Cu above the one that is given, and has a gap in r²SCAN+rVV10 that is about 0.4 eV narrower."], "on_the_method": {"known_error": "We have no test on magnets or on bands as narrow as its electrons' and holes', whose masses depend strongly on the functional, and whose real carriers often hop as small polarons."}}, "run_times": {"this_property": ["r²SCAN+rVV10 single point with band energies, 6 runs (76 atoms, 50 k-points, spin-polarised): from 3.4 min (bands at 28 k-points) to 16 min (bands at 160 k-points) on 16 vCPUs (Intel Xeon), summing to 71 min.", "BoltzTraP2, band interpolation and Boltzmann transport (76 atoms, 12 bands, 120 irreducible k-points): 4 s on 4 vCPUs (AMD EPYC).", "Together these used 19 vCPU-hours."]}}